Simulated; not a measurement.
{"formula": "Ti3Co4Ge4", "space_group": "Immm", "property": "magnetocrystalline anisotropy and orbital moments", "method": {"name": "r²SCAN with spin–orbit coupling, in the projected form, by second variation, summed by tetrahedra, without the spins' canting", "program": "dft", "known_error": "On 20 ferromagnetic metals in our tests, given their measured structures and orders, it had the measured easy direction for 16 and the anisotropy constant within a factor of two for 10, but another order can reverse its sign. r²SCAN has no unique form for spins that can tilt. On 60 random magnets with small cells, in the DFT code but with smearing, older PAW data and coarser k-meshes, the spin–orbit part in its multicollinear form, which we trust less, differed from the projected form's by a median of 21%, and had the other sign for 6."}, "notes": ["The anisotropy is for 0 K, and includes the dipolar energy. We haven't tested the orbital moments against measurements.", "An element's sites are numbered as they come in the structure.", "The remaining notes are on the crystal's structure and ground state.", "r²SCAN puts the magnetic metals Cr, Fe and Co too low in energy beside many of their compounds, so one that has been made can seem unstable, most of all where that element is among its competing phases.", "r²SCAN can give a metal moments that are too large, or that the real one lacks, and can choose the wrong order."], "values": {"anisotropy_constant_MJ_per_m3": 0.17, "anisotropy_energy_meV_per_magnetic_atom": 0.04, "easy_axis": "[0 0.86 1]", "hard_axis": "a", "direction_is_clear_of_the_k_point_error": true, "orbital_moments_μB": {"spins along [0 0.86 1]": {"Ti1": -0.008, "Ti2": -0.001, "Co": 0.043}, "spins along [0 1 −0.23]": {"Ti1": -0.007, "Ti2": -0.004, "Co": 0.046}}}, "structure": {"cell": {"a": 3.74, "b": 6.471, "c": 12.446}, "sites": [["Ti", "2a", 0, 0, 0], ["Ti", "4j", 0.5, 0, 0.3727], ["Co", "8l", 0, 0.3006, 0.323], ["Ge", "4h", 0, 0.199, 0.5], ["Ge", "4i", 0, 0, 0.2171]], "relaxed_in": "r²SCAN", "starting_structure": "a calculated one from the Alexandria database"}, "ground_state": {"method": "r²SCAN", "program": "dft", "energy_above_hull_meV_per_atom": 53, "magnetic_order": "antiferromagnetic"}, "notes_on_the_results": {"notes": ["In the calculated order, spins are parallel out to 2.58 Å, and opposed in half of the Co–Co pairs at 2.69 Å and in none at 3.74 Å. The real crystal's pattern can be another.", "Spin–orbit coupling is added to the collinear state by second variation. In r²SCAN the spin moments within atomic spheres are Ti1 ±0.51; Ti2 ±0.03; Co ±1.03 and ±0.93 μB. The magnetic atoms are taken to be those of Co.", "The easiest direction is [0 0.86 1]. Spins along [0 1 −0.23] cost 0.040 meV per magnetic atom more, and along a, the hardest, 0.065. The barrier between the first two is K = 0.171 MJ/m³, to within about 0.017 from the k-points and how they are summed. The order has less symmetry than the crystal, and this is for the domain whose spins are reversed by the shortest step along [1 1 −1] and kept by that along [111].", "In meV per magnetic atom, the energy along [0 1 −0.23] less that along [0 0.86 1] is made of +0.0308 from spin–orbit coupling in second variation with smearing, +0.0078 from removing the smearing and +0.0017 from the dipolar fields between the atoms (without a sample's shape). Half the change in each element's spin–orbit energy is Ti +0.0045, Co +0.0283, Ge −0.0029. That splits what two elements cause together equally between them, and would add up to the first part if second order were exact.", "Orbital moments are means over a site's atoms, projected on orthogonalised (Löwdin) atomic orbitals, in second variation, and positive where parallel to the atom's spin.", "The dipolar part is summed over the spin density of the run without spin–orbit coupling. It leaves out each atom's field on itself, taking an atom to be all the points that lie nearest to it. With touching spheres as the atoms, it would be +0.0021 meV per magnetic atom, in place of +0.0017.", "In its projected form, r²SCAN sees the spin density only along the direction that is being tested, so a tilt of the spins away from that direction has no exchange field. Symmetry lets the spins cant when they lie along some of these directions. The projected form leaves out the energy of that canting, which can exceed the whole anisotropy, and reverse its sign.", "The finest k-mesh has 1,200 points. The directions' energies are summed on it by tetrahedra, which have no smearing but converge more slowly with the k-mesh. The density, the spin and orbital moments and the elements' shares have a Gaussian smearing of 0.1 eV. The PAW data and the cutoff, of 561 eV, are the defaults of the DFT code."]}, "run_times": {"this_property": ["r²SCAN single point (22 atoms, 150 k-points, spin-polarised): 2.4 min on 16 vCPUs (Intel Xeon).", "NumPy and SciPy, dipolar sum over the spin density: 20 s on 16 vCPUs (Intel Xeon).", "r²SCAN single point with force-theorem magnetic anisotropy, continued from the converged state (22 atoms, 150 k-points, 1,200-point k-mesh for the non-self-consistent bands, spin-polarised): 21 min on 16 vCPUs (Intel Xeon).", "Together these used 6.4 vCPU-hours."]}}